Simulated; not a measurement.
{"formula": "EuBi2S4", "space_group": "Pnma", "property": "Mössbauer parameters", "of": {"nucleus": "151Eu"}, "method": {"name": "r²SCAN", "program": "dft", "known_error": "In our tests its isomer shifts missed 26 measured ones by 1.3 mm/s on average, of a range of 14."}, "notes": ["The parameters are for atoms at rest. Velocities are for the γ ray of 21.54 keV. The coupling is eQVzz, for the ground level's tabulated quadrupole moment Q of +903 mb (Stone, IAEA, INDC(NDS)-0833, 2021).", "The isomer shift is against EuF₃, from the density at the nucleus by a straight line that is fitted to the measured shifts of 26 sites. It spreads the shifts of Eu(II) about half as widely again as they are measured. For Eu(III) it has held only in oxides and a fluoride. Beside Cl and Br, r²SCAN left that ion partly divalent, and its shift 4 mm/s too low. We haven't compared this nucleus's calculated couplings with measured ones.", "Spin–orbit coupling is left out, which can move the gradients at and beside Eu and Bi. In our tests it moved some heavy elements' by next to nothing, and Bi's in Bi₂Se₃ by over half.", "The gradients are those of the magnetic state, whose order, uneven filling of the orbitals or slight distortion can give a site a gradient or an asymmetry that the structure's symmetry forbids.", "The remaining notes are on the crystal's structure and ground state.", "r²SCAN can make the volume of a compound of divalent Eu 5% too small.", "r²SCAN puts europium's filled 4f states too high, so the real gap may be much wider than r²SCAN's.", "r²SCAN can choose the wrong magnetic order, or give one to a crystal that really has none."], "caution": "The crystal's structure or ground state is in some doubt; see the notes after the results.", "values": {"sites": {"Eu": {"isomer_shift_mm_per_s": -12.0, "quadrupole_coupling_mm_per_s": -4.51, "Vzz_1e21_V_per_m2": -3.59, "asymmetry": 0.57, "Vzz_axis": "along b"}}}, "structure": {"cell": {"a": 11.653, "b": 4.082, "c": 14.579}, "sites": [["Eu", "4c", 0.2319, 0.25, 0.1533], ["Bi", "4c", 0.3878, 0.25, 0.405], ["Bi", "4c", 0.4356, 0.25, 0.8916], ["S", "4c", 0.1755, 0.25, 0.514], ["S", "4c", 0.2409, 0.25, 0.8005], ["S", "4c", 0.4448, 0.25, 0.59], ["S", "4c", 0.4847, 0.25, 0.2118]], "relaxed_in": "r²SCAN", "starting_structure": "a calculated one from the Materials Project"}, "ground_state": {"method": "r²SCAN", "program": "dft", "energy_above_hull_meV_per_atom": 20, "magnetic_order": "ferromagnetic", "kind_of_order_is_decided_in_this_method": false}, "notes_on_the_results": {"notes": ["No hyperfine field is given, since in our tests at Eu and Gd its contact part was 3 to 8 times the whole measured field.", "The remaining notes are on the crystal's structure and ground state.", "Learned potentials relaxed some other structures of this formula and put them higher, and DFT didn't calculate them, so one may still be lower.", "The magnetic order is undecided, since the lowest states are too close to rank with confidence."]}, "run_times": {"this_property": ["r²SCAN single point with electric field gradients, 2 runs (28 atoms, spin-polarised): 84 s (84 k-points) and 3.4 min (162 k-points) on 16 vCPUs (AMD EPYC)."]}}